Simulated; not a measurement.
{"formula": "MgMn5O9F", "space_group": "P1", "property": "Bader charges", "method": {"name": "r²SCAN+U (U = 1.7 eV on Mn), with Bader's analysis of the density", "program": "our DFT code", "known_error": "In our tests on over 100 crystals, our DFT code's and VASP's mean charges of an element differed by 0.01 e in the median, and by about 0.3 e at most, in perchlorates, where our DFT code's match a calculation with all the electrons."}, "notes": ["Sites are numbered by element in the order of the structure's list, and are given only where an element's atoms differ by 0.05 e or more.", "A Bader charge is not an oxidation state: in a salt it's usually smaller, and in an alloy it also counts how the atoms share the space.", "Our own script averages the atoms' charges, and gives any maximum of the density on a bond between two like atoms of a non-metal or metalloid to those atoms.", "The remaining notes are on the crystal's structure and ground state.", "In our tests on oxides, the gap in r²SCAN with a U missed measured ones by 0.5 eV on average, and was about as often too wide as too narrow.", "r²SCAN+U can choose the wrong magnetic order, or give one to a crystal that really has none."], "caution": "The crystal's structure or ground state is in some doubt; see the notes after the results.", "structure": {"cell": {"a": 5.01, "b": 5.201, "c": 7.954, "alpha": 70.98, "beta": 72.58, "gamma": 78.13}, "sites": [["Mg", "1a", 0, 0, 0], ["Mn", "1a", 0.1023, 0.4732, 0.2875], ["Mn", "1a", 0.2964, 0.4986, 0.8895], ["Mn", "1a", 0.4772, 0.4773, 0.4896], ["Mn", "1a", 0.6982, 0.5196, 0.0855], ["Mn", "1a", 0.8804, 0.5049, 0.6965], ["O", "1a", 0.049, 0.292, 0.1165], ["O", "1a", 0.1191, 0.6512, 0.4601], ["O", "1a", 0.203, 0.2822, 0.772], ["O", "1a", 0.3573, 0.7149, 0.0274], ["O", "1a", 0.4708, 0.3119, 0.3075], ["O", "1a", 0.5185, 0.665, 0.6554], ["O", "1a", 0.6574, 0.3063, 0.9358], ["O", "1a", 0.7755, 0.7098, 0.2245], ["O", "1a", 0.9513, 0.7248, 0.8732], ["F", "1a", 0.8142, 0.2429, 0.5335]], "relaxed_in": "r²SCAN+U (U = 1.7 eV on Mn)", "starting_structure": "a calculated one from the Materials Project"}, "values": {"mean_charges_e": {"Mg": 1.77, "Mn": 1.89, "O": -1.16, "F": -0.77}, "charges_of_unlike_sites_e": {"Mn1": 1.83, "Mn2": 1.98, "Mn3": 1.85, "Mn4": 1.98, "Mn5": 1.83, "O1": -1.19, "O2": -1.12, "O3": -1.21, "O4": -1.21, "O5": -1.09, "O6": -1.09, "O7": -1.2, "O8": -1.2, "O9": -1.17}, "mean_basin_volumes_Å3": {"Mg": 4.8, "Mn": 7.7, "O": 14.1, "F": 14.8}}, "ground_state": {"method": "r²SCAN+U", "program": "our DFT code", "energy_above_hull_meV_per_atom": 92, "magnetic_order": "ferrimagnetic", "kind_of_order_is_decided_in_this_method": false}, "notes_on_the_results": {"notes": ["The remaining notes are on the crystal's structure and ground state.", "Learned potentials relaxed some other structures of this formula and put them higher, and DFT didn't calculate them, so one may still be lower.", "The magnetic order is undecided, since the lowest states are too close to rank with confidence.", "The gap depends on the order: in r²SCAN+U and on the same k-points, another state, with opposed spins and no net moment, has a gap that is 0.09 eV wider."]}, "run_times": {"this_property": ["Our DFT code, r²SCAN+U single point with Bader charges (16 atoms, 270 k-points, spin-polarised): 96 s on 16 vCPUs (AMD EPYC)."]}}